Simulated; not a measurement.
{"formula": "RaCdOTe", "space_group": "P6_3mc", "property": "relaxed structure and formation energy", "method": {"name": "r²SCAN+rVV10", "program": "dft", "known_error": "On compounds with a large volume per atom in our tests, it missed measured formation enthalpies by 0.06 eV per atom and volumes by 1.7% on average."}, "notes": ["A learned potential took the relaxation's first steps, and DFT finished it. No distortion of lower symmetry was looked for, except any that an order of spins or orbitals brings, so the crystal may be unstable against one.", "The values with spin–orbit coupling rest on a further run, with no atom moved. All the others leave it out.", "The hull is built from a list of measured and predicted phases of these elements, in the same method. Most of those were relaxed by a learned potential and then loosely by DFT, which in a few left the potential's cell as it was.", "The formation energy is relative to bcc Ra, hcp Cd, O₂ molecules and trigonal Te.", "Our list of phases has no other structure of this formula, so none was compared.", "Nearly all the compounds of Ra from which the hull is built are copies of like elements' compounds, so a missing competing phase is likelier than usual.", "Radium has no stable isotope, so this crystal is radioactive.", "The gap of an oxide of Zn, Cd, In or tetravalent Sn in r²SCAN+rVV10 is often half the real one.", "With spin–orbit coupling a gap in r²SCAN+rVV10 is usually too narrow, so it needn't be nearer the real one than the gap without."], "structure": {"cell": {"a": 4.513, "c": 13.275}, "sites": [["Ra", "2b", "1/3", "2/3", 0], ["Cd", "2a", 0, 0, 0.2083], ["O", "2a", 0, 0, 0.0487], ["Te", "2b", "1/3", "2/3", 0.2929]], "relaxed_in": "r²SCAN+rVV10", "before_relaxation": {"source": "a guess, made by putting other elements into another crystal's structure, with its cell estimated from like compounds, by learned potentials and a fit to DFT's volumes", "space_group": "P6_3mc", "cell": {"a": 4.508, "c": 13.965}, "sites": [["Ra", "2b", "1/3", "2/3", 0], ["Cd", "2a", 0, 0, 0.2042], ["O", "2a", 0, 0, 0.0501], ["Te", "2b", "1/3", "2/3", 0.2867]]}}, "values": {"formation_energy_eV_per_atom": -1.688, "energy_above_hull_meV_per_atom": 0, "cohesive_energy_eV_per_atom": 3.78, "band_gap_eV": 1.93, "gap_is_direct": true, "least_direct_gap_eV": 1.93, "density_g_per_cm3": 6.84, "volume_Å3_per_atom": 29.27, "magnetic_order": "none", "formation_energy_with_spin_orbit_eV_per_atom": -1.686, "band_gap_with_spin_orbit_eV": 1.69, "least_direct_gap_with_spin_orbit_eV": 1.69, "dimensions_of_bonding": 3, "is_polar": true, "nearest_neighbours_Å": {"Cd–O": 2.12, "Ra–O": 2.68, "Cd–Te": 2.84}, "neighbours": {"Ra": "3 O at 2.68 Å, 4 Te (3 at 3.79 and 1 at 3.89 Å) and 3 Cd at 3.80 Å", "Cd": "1 O at 2.12 Å and 3 Te at 2.84 Å [CdOTe₃ tetrahedron, angles 105 to 113°]", "O": "1 Cd at 2.12 Å and 3 Ra at 2.68 Å", "Te": "3 Cd at 2.84 Å and 4 Ra (3 at 3.79 and 1 at 3.89 Å)"}, "lowest_mixture_of_other_formulas": [{"formula": "CdO", "space_group": "Fm-3m", "share_of_atoms": 0.5, "formation_energy_eV_per_atom": -1.313, "structure_is_from": "the Materials Project"}, {"formula": "RaTe", "space_group": "Fm-3m", "share_of_atoms": 0.5, "formation_energy_eV_per_atom": -1.994, "structure_is_by_analogy": true}], "energy_above_that_mixture_meV_per_atom": -35}, "notes_on_the_results": {"notes": ["Through its 3 O and 4 Te, Ra shares edges with 6 Ra and 6 Cd, and corners with 6 Ra and 3 Cd. Through its 1 O and 3 Te, Cd shares edges with 6 Ra, and corners with 3 Ra and 6 Cd (Cd–Te–Cd 105°).", "The relaxed crystal is itself among the listed phases, one built by analogy with a form of BaCdOTe.", "No moments survive from a start with parallel spins.", "The band gap is direct, at Γ."]}, "run_times": {"relaxation_and_ground_state": ["The learned potential PET-MAD, first guess at the structure, which DFT may not use (8 atoms): 10 s on 4 vCPUs (AMD EPYC).", "r²SCAN+rVV10 single point, 3 runs (8 atoms): from 31 s (50 k-points) to 1.8 min (50 k-points, spin-polarised) on 4 vCPUs (Intel Xeon), summing to 3.0 min.", "r²SCAN+rVV10 relaxation (8 atoms, 50 k-points, 9 steps): 4.6 min on 4 vCPUs (Intel Xeon).", "r²SCAN+rVV10 single point with band energies, 2 runs (8 atoms, 50 k-points): 34 s (bands at 3 k-points) and 69 s (bands at 45 k-points) on 4 vCPUs (Intel Xeon).", "r²SCAN+rVV10+SOC single point with band energies (8 atoms, 50 k-points, bands at 6 k-points): 2.6 min on 4 vCPUs (Intel Xeon).", "r²SCAN+rVV10+SOC single point with band energies (8 atoms, 50 k-points, with a search for the band edges over many further k-points): 41 s on 16 vCPUs (AMD EPYC).", "Together these used 59 vCPU-minutes."]}}